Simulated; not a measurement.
{"formula": "Ni12PtGe3", "space_group": "P4/mmm", "property": "relaxed structure and formation energy", "method": {"name": "r²SCAN", "program": "dft", "known_error": "On magnetic metals in our tests, it missed measured formation enthalpies by 0.08 eV per atom and volumes by 2% on average. Its competing phases and elements may have used any of our builds. Put on one zero, their energies agreed within 0.13 meV per atom in nine of ten, but about one magnetic run in fifty ended in another state."}, "notes": ["A learned potential took the relaxation's first steps, and DFT finished it. No distortion of lower symmetry was looked for, except any that an order of spins or orbitals brings, so the crystal may be unstable against one.", "The values with spin–orbit coupling rest on a further run, with no atom moved and the spins started along c. All the others leave it out.", "The hull is built from a list of measured and predicted phases of these elements, in the same method. Most of those were relaxed by a learned potential and then loosely by DFT, which in a few left the potential's cell as it was.", "In our tests the cohesive energies of 22 transition metals missed by 0.4 eV per atom on average, and a compound carries its elements' errors in proportion.", "The states at the Fermi level are averaged over about 0.1 eV.", "A label such as Ni1 counts that element's sites, in the structure's order.", "The formation energy is relative to ferromagnetic fcc Ni, fcc Pt and diamond Ge.", "Our list of phases has no other structure of this formula, so none was compared.", "r²SCAN can give a metal moments that are too large, or that the real one lacks, and can choose the wrong order."], "caution": "Some of these results are doubtful; see the notes after them.", "values": {"formation_energy_eV_per_atom": -0.172, "energy_above_hull_meV_per_atom": 34, "cohesive_energy_eV_per_atom": 4.74, "band_gap_eV": 0.0, "states_at_fermi_level_per_eV_per_atom": 1.01, "unenhanced_sommerfeld_coefficient_mJ_per_K2_per_mol_of_atoms": 2.38, "density_g_per_cm3": 10.3, "volume_Å3_per_atom": 11.26, "magnetic_order": "ferromagnetic", "kind_of_order_is_decided_in_this_method": false, "net_moment_μB_per_formula_unit": 4.03, "formation_energy_with_spin_orbit_eV_per_atom": -0.173, "band_gap_with_spin_orbit_eV": 0.0, "states_at_fermi_level_with_spin_orbit_per_eV_per_atom": 1.02, "dimensions_of_bonding": 3, "is_polar": false, "nearest_neighbours_Å": {"Ni–Ge": 2.49, "Ni–Ni": 2.49, "Ni–Pt": 2.52}, "neighbours": {"Ni1": "4 Pt at 2.52 Å and 8 Ni at 2.56 Å [cuboctahedron]", "Ni2, Ni3 and Ni5": "8 Ni at 2.49 to 2.52 Å and 4 Ge at 2.50 to 2.52 Å [cuboctahedron]", "Ni4": "2 Ge at 2.49 Å, 8 Ni (2 at 2.50, 4 at 2.52 and 2 at 2.56 Å) and 2 Pt at 2.56 Å [cuboctahedron]", "Pt": "12 Ni (4 at 2.52 and 8 at 2.56 Å) [cuboctahedron]", "Ge1 and Ge2": "12 Ni at 2.49 to 2.52 Å [cuboctahedron]"}, "shortest_distances_of_other_pairs_Å": {"Ge–Ge": 3.51, "Pt–Pt": 3.56, "Pt–Ge": 3.58}, "lowest_mixture_of_other_formulas": [{"formula": "Ni3Ge", "space_group": "Pm-3m", "share_of_atoms": 0.75, "formation_energy_eV_per_atom": -0.244, "structure_is_from": "the Materials Project"}, {"formula": "Ni3Pt", "space_group": "Pm-3m", "share_of_atoms": 0.25, "formation_energy_eV_per_atom": -0.09, "structure_is_from": "the Materials Project"}], "energy_above_that_mixture_meV_per_atom": 34}, "structure": {"cell": {"a": 3.565, "c": 14.179}, "sites": [["Ni", "1a", 0, 0, 0], ["Ni", "1b", 0, 0, 0.5], ["Ni", "2g", 0, 0, 0.2537], ["Ni", "4i", 0, 0.5, 0.1298], ["Ni", "4i", 0, 0.5, 0.3763], ["Pt", "1c", 0.5, 0.5, 0], ["Ge", "1d", 0.5, 0.5, 0.5], ["Ge", "2h", 0.5, 0.5, 0.2526]], "relaxed_in": "r²SCAN", "before_relaxation": {"source": "a calculated one from the Alexandria database", "space_group": "P4/mmm", "cell": {"a": 3.602, "c": 14.329}, "sites": [["Ni", "1a", 0, 0, 0], ["Ni", "1b", 0, 0, 0.5], ["Ni", "2g", 0, 0, 0.2531], ["Ni", "4i", 0, 0.5, 0.1302], ["Ni", "4i", 0, 0.5, 0.3759], ["Pt", "1c", 0.5, 0.5, 0], ["Ge", "1d", 0.5, 0.5, 0.5], ["Ge", "2h", 0.5, 0.5, 0.2517]]}}, "notes_on_the_results": {"notes": ["The relaxed crystal is itself among the listed phases, one from Alexandria.", "The magnetic order is undecided, since the lowest states are too close to rank with confidence."]}, "run_times": {"relaxation_and_ground_state": ["The learned potential PET-OMat, first guess at the structure, which DFT may not use (16 atoms): 8 s on 4 vCPUs (AMD EPYC).", "r²SCAN single point, 12 runs (16 atoms): from 26 s (256 k-points, light settings) to 79 s (256 k-points, spin-polarised, light settings) on 4 vCPUs (Intel Xeon), summing to 10 min.", "r²SCAN single point, 6 runs (spin-polarised): from 18 s (32 atoms, 128 k-points, light settings) to 74 s (32 atoms, 676 k-points) on 16 vCPUs (AMD EPYC), summing to 4.4 min.", "r²SCAN relaxation (16 atoms, 256 k-points, spin-polarised, 5 steps): 22 s on 16 vCPUs (AMD EPYC).", "r²SCAN single point (32 atoms, 128 k-points, spin-polarised, light settings): 2.8 min on 16 vCPUs (AMD EPYC).", "r²SCAN single point with band energies (16 atoms, 1,352 k-points, bands at 141 k-points, spin-polarised): 49 s on 16 vCPUs (AMD EPYC).", "r²SCAN single point with density of states (16 atoms, 98 k-points, 784-point k-mesh for the density of states, spin-polarised): 14 s on 16 vCPUs (AMD EPYC).", "r²SCAN+SOC single point with density of states (16 atoms, 98 k-points, 784-point k-mesh for the density of states): 94 s on 16 vCPUs (Intel Xeon).", "Together these used 3.4 vCPU-hours."]}}